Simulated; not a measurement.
{"formula": "Na3NpPu3S8", "space_group": "R-3m", "property": "magnetic ordering temperature, exchange couplings and magnons", "method": {"name": "r²SCAN linear response, with a classical Monte Carlo", "program": "The DFT code and UppASD 6.0.2", "known_error": "Our tests had too few crystals with such spins to give its error."}, "notes": ["These values belong to the calculated collinear order, which may well not be the real one, and another order would have others.", "Because of the f moments of Np and Pu, none of the figures below is given as a value.", "The spins are turned slightly, with all the electrons free to relax, and the energy is mapped on E = −Σ J e·e over pairs of unit vectors, so a positive J favours parallel spins.", "The response is on a k-mesh of 64 points, with 162 empty bands and a smearing of 0.05 eV.", "The Curie–Weiss temperature is much rougher than an ordering temperature, and can have the wrong sign where couplings compete.", "The remaining notes are on the crystal's structure and ground state.", "A partly filled 5f shell has several states in r²SCAN, and a calculation can end in one that is up to 0.1 eV per atom above the lowest, with another gap and another ranking of the magnetic orders.", "The ground state's moments on neptunium and plutonium are the spins alone, without the orbital moments that spin–orbit coupling brings. The real moments on neptunium and plutonium, and their order, may be quite different, or they may vanish.", "r²SCAN puts the filled 5f levels of neptunium and plutonium too high and the empty ones too low, so the real gap may be much wider than r²SCAN's.", "The ground state's two gaps alone don't show whether spin–orbit coupling has inverted the bands.", "With spin–orbit coupling a gap in r²SCAN+rVV10 is usually too narrow, unless the bands are inverted, so it needn't be nearer the real one than the gap without.", "r²SCAN+rVV10 can choose the wrong magnetic order, or give one to a crystal that really has none."], "caution": "Some of these results are doubtful; see the notes after them.", "values": {"curie_temperature_K": null}, "structure": {"cell": {"a": 8.143, "c": 19.451}, "sites": [["Na", "9d", 0.5, 0, 0.5], ["Np", "3a", 0, 0, 0], ["Pu", "9e", 0.5, 0, 0], ["S", "6c", 0, 0, 0.2556], ["S", "18h", 0.1613, 0.8387, 0.0752]], "relaxed_in": "r²SCAN+rVV10", "starting_structure": "a calculated one from the Alexandria database"}, "ground_state": {"method": "r²SCAN+rVV10", "program": "dft", "energy_above_hull_meV_per_atom": 39, "magnetic_order": "ferrimagnetic", "kind_of_order_is_decided_in_this_method": false}, "notes_on_the_results": {"notes": ["In this calculation it is an insulator. Its spins are Np 3.05 and Pu 4.94 μB, with what they induce around them. Spin–orbit coupling is left out, and the functional describes the f moments of Np and Pu badly, so what follows may be far from the truth.", "The chief couplings in meV, each with the first atom's number of such neighbours and how their spins lie: Np–Pu +6.74 (6 at 4.07 Å, 33% opposed), +0.17 (6 at 7.05 Å, 33% opposed); Pu–Pu +7.02 (4 at 4.07 Å, 67% opposed), +0.03 (8 at 8.98 Å, 67% opposed).", "All of one atom's couplings add up to: Np +14.6, Pu −1.74 meV. In such a sum each counts as positive where it favours this order. The model fades them out between 7 and 14 Å, and each sum is of the faded ones, though the chief couplings are given whole. Pairs that the crystal's symmetry relates have different couplings in this order, which no Heisenberg model on a rigid lattice would give. The couplings are therefore averaged, and then add up to: Np +12.6, Pu −3.99 meV. In the model, parallel spins lie 21 meV per spin below this order, with the structure held.", "Cooled in UppASD, the model ends in another collinear order, 21 meV per spin below this order. That gain is 99.6% of the cooled state's energy. In that state the Pu–Pu pairs at 4.07 Å that are opposed in this order have a mean cosine of +1.00, and the Np–Pu pairs at 4.07 Å that are opposed in this order have a mean cosine of +1.00. That is for the averaged couplings. With those that were calculated, a small turn lowers this order's energy markedly, so a canted state or another order may lie lower.", "In a classical Monte Carlo (UppASD) the cooled state orders at 83 K, against 163 K in mean field. That state isn't the collinear order that was calculated. Couplings from small turns may not hold so far from the calculated order, so they suggest only that turning some spins would lower it. In one direction its order has next to no stiffness, since its layers or chains are hardly coupled or since couplings cancel, and a lone layer or chain of such spins never quite orders. So the Monte Carlo's figure is only an estimate: the temperature at which the order spreads across the finite sample that was simulated, or across one of its layers. Whether and where the real crystal orders would depend on its anisotropy and on quantum fluctuations, which are left out. The Curie–Weiss temperature is +157 K for these classical spins. In a ferrimagnet the Curie–Weiss temperature describes only the susceptibility far above the transition, and says little about the transition itself.", "In our tests this response put near neighbours' couplings up to about 4 meV too far in favour of the order that it started from. With couplings as weak as these, that can decide whether the order is stable, and raise its temperature and its magnons' energies and speeds.", "With the same couplings, quantum spins that all had one S would have mean-field and Curie–Weiss temperatures (S + 1)/S times as large as these classical ones. But the model's moments differ in size, and if the real spins do too, no such factor holds.", "The remaining notes are on the crystal's structure and ground state.", "The magnetic order is undecided, since the lowest states are too close to rank with confidence."]}, "run_times": {"this_property": ["r²SCAN single point (15 atoms, 48 k-points, spin-polarised, light settings): 62 s on 16 vCPUs (Intel Xeon).", "r²SCAN single point with exchange couplings (15 atoms, 4×4×4 k-mesh, spin-polarised): 10 min on 32 vCPUs (Intel Xeon).", "UppASD, classical Heisenberg Monte Carlo temperature scan with the model's ground state (4 spins and 216 couplings per cell, supercells of some thousands of spins): 35 s on 16 vCPUs (AMD EPYC).", "Together these used 6.0 vCPU-hours."]}}